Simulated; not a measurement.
{"material": "amorphous Si₅₇Ba₃₃Al₁₀ oxynitride with 16% N", "nominal_atomic_percent": {"Al": 4.0, "Ba": 13.2, "N": 9.6, "O": 50.4, "Si": 22.8}, "how_its_cells_were_made": "The learned potential PET-MAD-S 1.6 cooled 6 melts of about 102 atoms (starting temperature 3800 to 4300 K) at 84 to 94 K/ps, with its pressure corrected to DFT's, to 45% of their starting temperature, and then to 300 K in a few ps. VASP, in r²SCAN+rVV10 without spin, then relaxed each glass's atoms and volume at 0 K. Springs kept the hot anions from pairing. So fast a quench leaves more disorder than a real glass has, and the composition may really crystallise or unmix.", "cell": "Number 4 of 6. One cell's values scatter about the glass's.", "atoms_in_the_cell": {"Al": 4, "Ba": 13, "N": 10, "O": 50, "Si": 23}, "structure": {"method": "A learned potential's quench, last relaxed in r²SCAN+rVV10 by our DFT code.", "cubic_cell_side_angstrom": 11.47, "positions_angstrom": {"Al": [[7.41, 4.61, 2.93], [3.93, 10.44, 0.46], [9.72, 6.61, 0.03], [6.45, 11.08, 3.89]], "Ba": [[6.22, 7.21, 5.28], [7.92, 3.12, 10.82], [9.49, 1.41, 3.59], [6.99, 8.32, 1.17], [7.92, 0.35, 7.24], [9.61, 10.52, 10.35], [2.41, 8.54, 5.9], [4.5, 2.52, 8.68], [9.31, 7.44, 8.03], [2.44, 1.03, 3.34], [11.44, 2.53, 7.51], [1.55, 5.79, 2.43], [5.66, 5.92, 10.22]], "N": [[4.08, 5.39, 1.24], [4.28, 7.66, 3.0], [6.46, 3.1, 3.48], [11.15, 8.38, 3.09], [3.59, 5.98, 6.53], [7.67, 4.87, 4.74], [9.41, 7.02, 5.18], [0.86, 5.37, 7.31], [3.03, 4.74, 9.08], [2.01, 4.22, 4.97]], "O": [[7.04, 8.27, 9.97], [2.01, 7.75, 9.56], [10.6, 4.53, 5.35], [7.59, 0.37, 4.89], [1.43, 5.66, 11.07], [8.69, 5.11, 7.05], [4.85, 10.05, 1.85], [10.66, 0.27, 5.85], [4.65, 8.05, 8.73], [6.91, 8.46, 7.33], [2.2, 1.1, 8.4], [3.03, 9.99, 8.61], [10.88, 7.05, 10.14], [11.33, 3.47, 2.64], [6.45, 6.02, 2.45], [5.96, 10.39, 8.86], [10.58, 5.67, 1.25], [2.42, 11.06, 1.06], [4.89, 3.72, 5.72], [6.47, 1.47, 1.35], [4.56, 0.15, 10.79], [1.1, 10.75, 10.17], [10.39, 3.28, 0.18], [9.71, 8.31, 0.72], [5.65, 9.58, 4.27], [4.36, 5.29, 3.94], [0.66, 1.31, 0.42], [8.96, 0.78, 0.85], [8.95, 2.76, 8.22], [0.89, 7.98, 0.61], [7.01, 10.81, 11.32], [8.74, 3.95, 2.04], [11.2, 9.0, 5.74], [0.87, 10.46, 7.48], [7.18, 2.87, 6.37], [10.58, 1.32, 9.78], [0.64, 6.67, 4.87], [7.47, 10.73, 2.44], [11.36, 10.32, 1.01], [6.7, 4.25, 8.59], [4.19, 2.64, 1.97], [5.31, 3.51, 11.14], [6.66, 1.25, 9.49], [9.78, 10.04, 7.75], [3.82, 8.95, 11.03], [0.78, 3.3, 9.93], [2.72, 3.43, 0.03], [3.06, 10.02, 3.93], [5.11, 0.77, 3.53], [8.21, 5.97, 11.07]], "Si": [[4.35, 9.3, 3.23], [7.88, 3.77, 7.62], [3.36, 8.69, 9.53], [2.0, 4.31, 10.33], [10.81, 7.78, 4.6], [10.31, 4.1, 1.61], [6.19, 8.77, 8.71], [4.16, 3.8, 0.74], [4.76, 6.13, 2.57], [3.6, 4.78, 5.29], [6.0, 11.43, 10.13], [1.8, 11.07, 8.68], [11.12, 8.72, 1.51], [0.7, 5.15, 5.62], [1.05, 11.21, 0.27], [11.32, 2.25, 10.82], [9.15, 5.39, 5.46], [2.48, 5.43, 7.67], [5.56, 2.01, 2.61], [6.46, 3.61, 5.1], [7.51, 0.23, 1.17], [10.91, 10.37, 6.64], [0.94, 7.15, 10.67]]}}, "density": {"method": "The volume that VASP's r²SCAN+rVV10 gave after the learned potential's quench.", "known_error": "It was 4% from the measured density (root mean square) in 45 oxide glasses and dense films.", "g_per_cm3": 3.83}, "thermal_conductivity": {"method": "Calculated by the harmonic theory of Allen and Feldman, in r²SCAN+rVV10 without spin, by our plane-wave PAW DFT code. That relaxed the cell's atoms again at its volume, to 0.003 eV/Å, and found its force constants by perturbation theory, at 500 eV and Γ. They were interpolated to 4×4×4 wavevectors, with the long-ranged forces of the Born charges. A mode's diffusivity sums its couplings to the others by the heat flux, and we gave that sum's delta function a Gaussian's standard deviation of 1.3 meV, which is four spacings of the lower half of the modes. The modes have Bose–Einstein statistics, and the structure is frozen at every temperature. Anharmonicity, the long free paths of sound waves, any electrons' heat and a film's interfaces are left out.", "known_error": "It usually reads low, and it failed its check on films. For about 55 bulk oxide glasses at room temperature, it gave a median 0.8 of the measured value, and 0.65 to 1.1 for eight in ten. About a quarter of those were measured as diffusivities, which we multiplied by our own heat capacities. For 19 oxide and nitride films the median was 0.8 too, but that range was 0.5 to 1.6, and it predicted the changes between one laboratory's films no better than assuming none. In–Zn and In–Ga–Zn oxides read 0.45 to 0.75, and no oxide of Hf or Zr could be checked. Other temperatures are nearly unchecked, and the cold values can be much lower still, as Si₃N₄'s was at 100 K.", "at_300_k_w_per_m_k": 0.615, "along_x_y_and_z_at_300_k_w_per_m_k": [0.641, 0.629, 0.575], "by_temperature_w_per_m_k": {"100 K": 0.333, "150 K": 0.443, "200 K": 0.519, "250 K": 0.574, "300 K": 0.615, "400 K": 0.67, "500 K": 0.704, "600 K": 0.726}}, "dielectric_response": {"method": "Perturbation theory in r²SCAN+rVV10 by our DFT code, on a shifted 2×2×2 mesh, with the ions' part from the harmonic modes at Γ. One soft mode can dominate that part in a cell.", "known_error": "These weren't themselves checked against measurements. In 356 oxide cells both constants were a median 2% above those of a method in VASP, whose static constant erred by about 25% against measured oxides. That one was 1.6 to 1.8 times too high for five of nine films with much La or Zr, and only 0.4 to 0.6 of the four highest measured constants, those of Nb₂O₅, SrTa₂O₆, LaLuO₃ and a bismuth borate.", "electronic_dielectric_constant": 2.94, "static_dielectric_constant": 10.8, "mean_born_charges_e": {"Al": 2.6, "Ba": 2.65, "N": -2.16, "O": -1.88, "Si": 3.08}}, "run_times": ["r²SCAN+rVV10 relaxation, perturbation theory with a field and Allen–Feldman sums in our DFT code (100 atoms): 437 s on 16 vCPUs (AMD EPYC)."]}